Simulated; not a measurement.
{"formula": "Ti8Al4C3O", "space_group": "P-3m1", "property": "plasma frequency and Fermi velocity", "method": {"name": "r²SCAN", "program": "The DFT code and BoltzTraP2 26.3.1", "known_error": "In our tests on 28 metals, its plasma frequencies missed the measured ones by 13% in the median and were mostly too high, most of all in the magnets Fe and FeSn, at 1.7 and 2.6 times the measured."}, "notes": ["BoltzTraP2 interpolated the bands from 836 irreducible k-points. The sums over the Fermi surface are at 300 K, without spin–orbit coupling. The plasma frequency is Drude's, unscreened. All electrons are taken to have one mean free path λ, which isn't calculated. Correlations that make electrons heavier are left out."], "values": {"plasma_frequency_eV": 3.3, "rms_fermi_velocity_1e5_m_per_s": 4.03, "resistivity_times_mean_free_path_1e-16_ohm_m2": 19.2, "lowest_plasma_frequency_eV": 1.0, "highest_plasma_frequency_eV": 3.97, "resistivity_times_mean_free_path_along_best_axis_1e-16_ohm_m2": 13.3, "resistivity_times_mean_free_path_along_worst_axis_1e-16_ohm_m2": 159}, "structure": {"cell": {"a": 3.028, "c": 27.436}, "sites": [["Ti", "2d", "1/3", "2/3", 0.042], ["Ti", "2d", "1/3", "2/3", 0.2091], ["Ti", "2d", "1/3", "2/3", 0.5445], ["Ti", "2d", "1/3", "2/3", 0.7067], ["Al", "2d", "1/3", "2/3", 0.3763], ["Al", "2d", "1/3", "2/3", 0.8746], ["C", "1a", 0, 0, 0], ["C", "2c", 0, 0, 0.2509], ["O", "1b", 0, 0, 0.5]], "relaxed_in": "r²SCAN", "starting_structure": "a calculated one, made by putting other elements into a structure from the Materials Project or the Crystallography Open Database and relaxing it with the learned potential PET-OMat"}, "ground_state": {"method": "r²SCAN", "program": "dft", "energy_above_hull_meV_per_atom": 30, "magnetic_order": "none"}, "notes_on_the_results": {"notes": ["The plasma frequency is 3.97 eV in the ab plane and 1.00 along c, with a root mean square of 3.30. On their own k-mesh, these sums have 0.35 states per eV and atom at the Fermi level.", "The resistivity times λ is 13.3 × 10⁻¹⁶ Ω m² in the ab plane and 159 along c, with a harmonic mean of 19.2."]}, "run_times": {"this_property": ["r²SCAN single point with band energies, 7 runs (16 atoms, 338 k-points): from 7 s (bands at 48 k-points) to 33 s (bands at 836 k-points) on 16 vCPUs (AMD EPYC), summing to 2.1 min.", "BoltzTraP2, band interpolation and Boltzmann transport, 4 runs (16 atoms, 10 bands): from 4 s (48 irreducible k-points) to 7 s (836 irreducible k-points) on 4 vCPUs (AMD EPYC), summing to 20 s.", "Together these used 35 vCPU-minutes."]}}